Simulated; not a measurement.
{"formula": "K3La3ZrSe8", "space_group": "R-3m", "property": "band gap", "method": {"name": "HSE06, without phonons or spin–orbit coupling, but for the values that name the coupling", "program": "dft", "known_error": "In our tests on 150 semiconductors to which it gave 1 to 4 eV, HSE06 missed the measured gap by 0.3 eV on average, and was up to about 1 eV too narrow in ionic ones."}, "notes": ["The change that spin–orbit coupling makes to the gap is from HSE06 made self-consistent with it.", "In our tests on 16 gaps under 4 eV, HSE06 with the coupling was 0.2 eV narrower than measured on average, and it can be 1 eV narrower in an ionic crystal."], "values": {"band_gap_eV": 2.45, "gap_type": "direct", "valence_top_at": "Γ", "conduction_bottom_at": "Γ", "least_direct_gap_eV": 2.45, "band_gap_with_spin_orbit_eV": 2.3, "least_direct_gap_with_spin_orbit_eV": 2.3}, "structure": {"cell": {"a": 8.589, "c": 22.922}, "sites": [["K", "9d", 0.5, 0, 0.5], ["La", "9e", 0.5, 0, 0], ["Zr", "3a", 0, 0, 0], ["Se", "6c", 0, 0, 0.2607], ["Se", "18h", 0.1525, 0.8475, 0.0672]], "relaxed_in": "r²SCAN+rVV10", "starting_structure": "a calculated one from the Alexandria database"}, "ground_state": {"method": "r²SCAN+rVV10", "program": "dft", "energy_above_hull_meV_per_atom": 31, "band_gap_eV": 2.03, "magnetic_order": "none"}, "run_times": {"this_property": ["HSE06 single point with band energies, 2 runs (15 atoms): 32 s (16 k-points, bands at 2 k-points) and 45 s (25 k-points, bands at 3 k-points) on 16 vCPUs.", "r²SCAN+SOC single point with band energies (15 atoms, 16 k-points, with a search for the band edges over many further k-points): 16 s on 16 vCPUs (Intel Xeon).", "HSE06+SOC single point (15 atoms, 16 k-points): 1.7 min on 32 vCPUs (Intel Xeon).", "r²SCAN single point, 2 runs (15 atoms): 15 s (25 k-points) and 20 s (108 k-points) on 4 vCPUs (Intel Xeon).", "r²SCAN single point with band energies (15 atoms, 25 k-points, bands at 35 k-points): 13 s on 16 vCPUs (Intel Xeon).", "r²SCAN single point with band energies (15 atoms, 25 k-points, bands at 3 k-points): 16 s on 4 vCPUs (Intel Xeon).", "Together these used 87 vCPU-minutes."]}}